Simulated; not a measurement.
{"fragment": "cyclo[CH2CH2CH2CHCH]", "formula": "C5H8", "face": "NbSi₂(10-12)", "about": "Part of a network of reactions for the thermal atomic layer deposition of NbSi2 on itself. The slab was cut from the crystal at rev-vdW-DF2's lattice (a = 4.810, c = 6.607 Å), and is 7.6 Å thick, with its lowest 52% of atoms held and Si outermost. In rev-vdW-DF2 it had the lowest surface energy, by only 1 to 3%, of 24 endings of 6 low-index faces that aren't polar, each in its smallest cell, at chemical potentials midway between those of the film's equilibria with its two neighbouring solids. In rev-vdW-DF2's tests of this slab with Cl, CO and an adatom, a finer k-mesh than the energies' moved an energy of adsorption by up to 0.006 eV (0.5%), a wider cell (where the site was the same) by 0.01 eV (1.0%), and more held layers by 0.03 eV (2.5%), where the percentages are of those energies' mean size.", "method": "Plane-wave PAW DFT. rev-vdW-DF2 made the structures and vibrations, from starts that learned potentials proposed, and r²SCAN+rVV10, optB88-vdW and RPBE are single points on those structures. optB88-vdW is close kin to rev-vdW-DF2, so their agreement shows little, and RPBE has no dispersion, so it binds large fragments too weakly. A star marks what is adsorbed. Each fragment is alone in its cell on a clean face, where a film that grows is crowded and rough. Energies are electronic, with no zero-point energy unless they say so. The slab is Nb27Si60, with its lowest 45 atoms held, in a cell of 1.53 nm² by 25 Å, with a dipole correction. Its k-mesh is 2×2 shifted for structures and 3×3 shifted for energies, which are extrapolated from a Gaussian smearing of 0.2 eV. Each energy had a search for lower electronic states. rev-vdW-DF2's also tested for a magnet, and the other methods have spin only where it found one. Free molecules and solids were relaxed in rev-vdW-DF2 too, in cells and meshes of their own, and each method has one cutoff for them and the slab. Atoms count as bonded within 1.22 times the sum of their covalent radii plus 0.1 Å, and hollows of different stacking aren't told apart. Wavenumbers are with the slab held still, so by the reduced mass the stretch of a bond to one of its atoms is too low, by up to about half where that atom is much the lighter.", "search": "The learned potential PET-MAD relaxed 112 starts, which were made by docking it at random sites. It then tried 96 changes to the lowest. Another learned potential relaxed 144 more starts. DFT relaxed 5 of the proposed structures.", "known_errors": ["Against 9 binding energies of H, O and small molecules on Ru, Rh and Ir, derived from measurements, the mean absolute error was 0.33 eV (29% of the mean size) in rev-vdW-DF2, 0.49 (43%) in r²SCAN+rVV10, 0.33 (29%) in optB88-vdW and 0.29 (25%) in RPBE. In rev-vdW-DF2, all of them were too strong. RPBE's error is mostly that of NH₃ and two alkanes, which it binds too weakly or not at all. In rev-vdW-DF2, 7 differences between them of over 0.2 eV (0.61 on average) were 25% off, and 100% had the right sign. So rev-vdW-DF2 missed our pass mark (0.2 eV and 25%, with differences under 50% off and 85% right in sign). Trends between faces are barely tested. No measured case had a halogen, a precursor or a large ligand, or was on Mo or a compound.", "A random 75 early fragments were searched again, about three times as hard and from another seed. In rev-vdW-DF2 that found a state over 0.1 eV lower (3% of a mean formation energy) in 6 of them, by at most 0.8 eV. The larger ones among them had had about 50 to 65 starts on PET-MAD, where later ones have 112."], "adsorption_energy_eV": {"reaction": "cyclo[CH2CH2CH2CHCH](g) → cyclo[CH2CH2CH2CHCH]*", "rev-vdW-DF2": -1.1, "r²SCAN+rVV10": -1.27, "optB88-vdW": -1.08, "RPBE": -0.06, "range": "1.21 eV, 138% of their mean size (0.19 eV without RPBE)", "signs": "agree"}, "formation_energy_eV": {"reaction": "5 CH4(g) → cyclo[CH2CH2CH2CHCH]* + 6 H2(g)", "rev-vdW-DF2": 3.71, "r²SCAN+rVV10": 4.16, "optB88-vdW": 3.72, "RPBE": 5.32, "range": "1.61 eV, 38% of their mean size (0.45 eV without RPBE)", "signs": "agree"}, "desorption": {"about": "Whole, by detailed balance with an ideal gas, assuming that every collision sticks with no barrier, on 15 sites a nm². It may react sooner. The adsorbate's atoms vibrate harmonically on a rigid slab, with imaginary modes and those under 50 cm⁻¹ raised to that, which understates the entropy of what is loosely bound.", "°C": [200, 300, 400], "rev-vdW-DF2_zero_point_change_on_adsorbing_eV": 0.02, "free_energy_of_adsorption_at_10_Pa_eV": {"rev-vdW-DF2": [0.25, 0.53, 0.8], "r²SCAN+rVV10": [0.08, 0.36, 0.63], "optB88-vdW": [0.27, 0.55, 0.82]}, "log10_rate_constant_per_s": {"rev-vdW-DF2": [6.7, 8.6, 9.9], "r²SCAN+rVV10": [4.9, 7.1, 8.6], "optB88-vdW": [6.9, 8.8, 10.1], "range": [2.0, 1.7, 1.5]}, "unbound_at_this_structure_or_too_weakly_bound_for_a_rate_in": ["RPBE"]}, "in_rev-vdW-DF2": {"bonded": "C to 1 Nb and 1 Si; H to 1 Nb; C to 1 Si", "bonds_to_the_slab_Å": {"C1–Si(s)": [1.94], "C1–Nb(s)": [2.81], "H2–Nb(s)": [2.22], "C3–Si(s)": [1.96]}, "own_bonds_Å": {"C1–C3": 1.57, "C3–C5": 1.55, "C5–C8": 1.55, "C1–C11": 1.54, "C8–C11": 1.54}, "bader_charge_e": -1.22, "bader_charges_e": {"C1": -0.65, "C3": -0.59, "C5": 0.03, "C8": 0.03, "C11": 0.04}, "work_function_eV": {"clean": 4.98, "with_it": 4.48}, "d_band_centre_of_the_bonded_atoms_when_clean_eV": 0.64, "largest_move_of_a_slab_atom_Å": 0.19, "wavenumbers_cm-1": "55 67 103 173 197 270 405 536 602 680 779 822 864 883 899 972 1006 1013 1062 1075 1122 1172 1201 1235 1254 1268 1291 1304 1430 1436 1449 2572 2886 2913 2918 2951 2977 2980 3004", "poses_and_their_eV_above_it_on_the_structures_mesh": [["C to 1 Nb and 1 Si; H to 1 Nb; C to 1 Si", 0.0], ["C to 1 Si; C to 1 Nb and 1 Si; H to 1 Nb", 0.0], ["C to 1 Nb and 1 Si; C to 1 Si", 0.08], ["C to 1 Si (×2); H to 1 Nb", 0.09]], "structure_Å": "C1 0.00 0.00 1.36; H2 1.00 0.53 1.25; C3 -1.12 1.10 1.44; H4 -0.68 1.97 1.97; C5 -2.21 0.45 2.34; H6 -2.62 1.20 3.03; H7 -3.06 0.08 1.74; C8 -1.53 -0.74 3.08; H9 -1.71 -0.70 4.17; H10 -1.95 -1.69 2.72; C11 -0.04 -0.66 2.75; H12 0.46 -1.64 2.77; H13 0.49 -0.01 3.47; Nb(s) 1.89 0.01 -0.72; Si(s) -0.50 -1.22 -0.06; Si(s) -1.68 1.75 -0.32"}, "run_times": ["a search for a fragment's poses with the learned potential PET-MAD (100 atoms): 870 s on 16 vCPUs (Intel Xeon).", "relaxations with a learned potential, and not DFT (100 atoms): 28 s on one shared H100.", "rev-vdW-DF2 relaxation of a slab, 6 runs (87 to 100 atoms): 33 to 642 s each on 16 vCPUs (AMD EPYC, Intel Xeon).", "rev-vdW-DF2 single point on a slab, with a search for lower electronic states, 3 runs (87 to 100 atoms): 16 to 293 s each on 16 vCPUs (AMD EPYC, Intel Xeon).", "r²SCAN+rVV10 single point on a slab, with a search for lower electronic states, 2 runs (87 to 100 atoms): 89 to 249 s each on 16 vCPUs (AMD EPYC, Intel Xeon).", "optB88-vdW single point on a slab, with a search for lower electronic states, 2 runs (87 to 100 atoms): 48 to 128 s each on 16 vCPUs (AMD EPYC).", "RPBE single point on a slab, with a search for lower electronic states, 2 runs (87 to 100 atoms): 24 to 48 s each on 16 vCPUs (AMD EPYC).", "rev-vdW-DF2 force constants of an adsorbate by finite differences in the DFT code, 3 runs (100 atoms): 449 to 517 s each on 16 vCPUs (AMD EPYC, Intel Xeon)."]}